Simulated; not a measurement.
{"formula": "Ho2Fe2O7", "space_group": "Fd-3m", "property": "magnetic ground state among collinear orders", "method": {"name": "r²SCAN+U (U = 2.5 eV on Fe)", "program": "our DFT code", "known_error": "On oxides and halides with a U in our tests, it told rightly whether a magnet has a net moment or is an antiferromagnet in 158 of 184, missed measured ordered moments by 0.3 μB on average, and gave an order to 10 of 11 that really have none. Its competing phases and elements may have used any of our builds. Put on one zero, their energies agreed within 0.13 meV per atom in nine of ten, but about one magnetic run in fifty ended in another state."}, "notes": ["The moments are spins alone, and a site's is that within a sphere whose radius is about 0.4 of its atom's shortest bond.", "The polarisation is averaged over about 0.1 eV.", "Ho is calculated as trivalent, with its 4f electrons held in the core, so their moment and levels are left out. Its PAW file is pslibrary's, regenerated with an added f projector that was set by agreement with VASP."], "caution": "Some of these results are doubtful; see the notes after them.", "values": {"magnetic_order_without_4f_moments": "ferromagnetic", "kind_of_order_is_decided_in_this_method": true, "net_moment_without_4f_moments_μB_per_formula_unit": 8.0, "magnetisation_without_4f_moments_T": 0.75, "site_moments_without_4f_moments_μB": {"Fe": 3.61}, "spin_polarisation_at_fermi_level_percent_without_4f_moments": 100, "whole_band_gap_of_the_insulating_spin_eV": 2.25, "list_of_orders": [{"order": "parallel spins", "energy_meV_per_magnetic_atom": 0}, {"order": "spins opposed in 1/4 of the Fe–Fe pairs at 3.53 Å and half at 6.11 Å", "energy_meV_per_magnetic_atom": 38}, {"order": "spins opposed in 1/3 of the Fe–Fe pairs at 3.53 Å and 2/3 at 6.11 Å", "energy_meV_per_magnetic_atom": 68}, {"order": "spins opposed in 2/3 of the Fe–Fe pairs at 3.53 Å and 1/3 at 6.11 Å", "energy_meV_per_magnetic_atom": 96}]}, "structure": {"origin_choice": 2, "cell": {"a": 9.979}, "sites": [["Ho", "16c", 0, 0, 0], ["Fe", "16d", 0.5, 0.5, 0.5], ["O", "8a", 0.125, 0.125, 0.125], ["O", "48f", 0.418, 0.125, 0.125]], "relaxed_in": "r²SCAN+U (U = 2.5 eV on Fe)", "starting_structure": "a guess, made by putting other elements into another crystal's structure, and relaxing or resizing it with learned potentials"}, "ground_state": {"method": "r²SCAN+U", "program": "our DFT code", "energy_above_hull_meV_per_atom": 36}, "notes_on_the_results": {"notes": ["By their coarse meshes of k-points, the list's energies can be several meV off.", "This is the lowest state found from six collinear starts. The list's distances and energies, per Fe, are from rougher runs with fewer k-points, on the structure relaxed from parallel spins. With the two compared states relaxed and with the full k-points, the best other state lies 25 meV per Fe higher. The list leaves out further states, from +135 up.", "The Fe ions lie on a symmetry axis and, by a rough count from the net moment, may have their d level partly filled, and no run started from a Jahn–Teller distortion that alternates from ion to ion. So r²SCAN+U could have missed a gap that needs such a distortion, or an order of the orbitals or charges.", "The electrons with a U may settle in several states, and this is the lowest that a search found in this cell.", "It is a half-metal, with its gap in the minority spin.", "The crystal comes out as a metal with its U, which suits insulators: a U favours moments, and an order of charges or orbitals that would open a gap can be missed."]}}